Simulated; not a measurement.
{"formula": "C15H18Cl2O", "space_group": "C2", "property": "effective masses", "method": {"name": "r²SCAN+rVV10 without spin–orbit coupling or phonons, as the bare bands' conductivity masses, averaged over each edge's carriers at 300 K", "program": "The DFT code and BoltzTraP2 26.3.1"}, "notes": ["A carrier's mass is the harmonic mean over directions.", "The distance to the next band is the least at one k-point, among the states within 0.1 eV of the edge.", "A density-of-states mass gives the effective density of states at 300 K, and can lie under the conductivity mass where a band isn't parabolic.", "Coordinates of k are in the reciprocal axes of the conventional cell.", "The remaining notes are on the crystal's structure and ground state.", "In a crystal of molecules, the gap in r²SCAN+rVV10 was typically 35 to 45% narrower than by G₀W₀ in our tests."], "structure": {"cell": {"a": 18.097, "b": 7.14, "c": 10.613, "beta": 91.2}, "sites": [["C", "4c", 0.0236, 0.0022, 0.2053], ["C", "4c", 0.0255, 0.938, 0.3291], ["C", "4c", 0.0419, 0.5, 0.8485], ["C", "4c", 0.0732, 0.9304, 0.1195], ["C", "4c", 0.0773, 0.8041, 0.3666], ["C", "4c", 0.0959, 0.4016, 0.769], ["C", "4c", 0.1246, 0.7957, 0.1572], ["C", "4c", 0.1278, 0.7318, 0.2815], ["C", "4c", 0.1492, 0.3858, 0.3093], ["C", "4c", 0.1619, 0.3308, 0.8032], ["C", "4c", 0.1905, 0.945, 0.6862], ["C", "4c", 0.1819, 0.5838, 0.3256], ["C", "4c", 0.2013, 0.2375, 0.3633], ["C", "4c", 0.2231, 0.7483, 0.6971], ["C", "4c", 0.2443, 0.0885, 0.74], ["H", "4c", 0.0113, 0.4274, 0.153], ["H", "4c", 0.0166, 0.1071, 0.8235], ["H", "4c", -0.0132, 0.9939, 0.396], ["H", "4c", 0.0316, 0.6409, 0.8118], ["H", "4c", 0.0622, 0.5111, 0.9454], ["H", "4c", 0.0723, 0.9791, 0.0227], ["H", "4c", 0.0787, 0.7544, 0.4634], ["H", "4c", 0.0954, 0.3801, 0.3541], ["H", "4c", 0.1381, 0.9541, 0.7357], ["H", "4c", 0.1387, 0.3597, 0.2086], ["H", "4c", 0.1628, 0.7421, 0.0888], ["H", "4c", 0.179, 0.9794, 0.5871], ["H", "4c", 0.1852, 0.6476, 0.6532], ["H", "4c", 0.1776, 0.0981, 0.3496], ["H", "4c", 0.1928, 0.6054, 0.4267], ["H", "4c", 0.2075, 0.2603, 0.4652], ["H", "4c", 0.2284, 0.7085, 0.7969], ["H", "4c", 0.2527, 0.0645, 0.8412], ["O", "4c", 0.2137, 0.2768, 0.7243], ["Cl", "4c", 0.0715, 0.3905, 0.6096], ["Cl", "4c", 0.1876, 0.3294, 0.9643]], "relaxed_in": "r²SCAN+rVV10", "starting_structure": "a measured one from the Crystallography Open Database"}, "values": {"electron_mass_mₑ": 6.7, "electron_masses_by_direction_mₑ": {"at 14° from the normal to the ab plane": 3.2, "at 14° from a": 9.1, "along b": 35}, "electron_density_of_states_mass_mₑ": 9.1, "effective_density_of_conduction_states_at_300_K_per_cm3": 6.9e+20, "conduction_bottom_at": "near k = (0, 0.4, 0)", "distance_to_the_next_conduction_band_eV": 0.01, "hole_mass_mₑ": 9.7, "hole_masses_by_direction_mₑ": {"along b": 5.5, "at 2° from [101]": 9.9, "at 27° from c": 36}, "hole_density_of_states_mass_mₑ": 7.8, "effective_density_of_valence_states_at_300_K_per_cm3": 5.4e+20, "valence_top_at": "zone-boundary point k = (0, 0, 0.5)", "distance_to_the_next_valence_band_eV": 0.0}, "ground_state": {"method": "r²SCAN+rVV10", "program": "dft", "energy_above_hull_meV_per_atom": 156, "magnetic_order": "none"}, "notes_on_the_results": {"notes": ["The remaining notes are on the crystal's structure and ground state.", "Its volume ends 8% smaller than in the measured structure from which it began. The calculation leaves out thermal and zero-point expansion."], "on_the_method": {"known_error": "We have no test on crystals of molecules or on bands as narrow as its electrons' and holes', whose masses depend strongly on the functional, and whose real carriers often hop as small polarons."}}, "run_times": {"this_property": ["r²SCAN+rVV10 single point with band energies, 6 runs (72 atoms, 24 k-points): from 9 s (bands at 2 k-points) to 3.8 min (bands at 320 k-points) on 16 vCPUs, summing to 9.8 min.", "BoltzTraP2, band interpolation and Boltzmann transport (72 atoms, 9 bands, 260 irreducible k-points): 8 s on 4 vCPUs (AMD EPYC).", "Together these used 2.6 vCPU-hours."]}}